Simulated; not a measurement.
{"formula": "TiPt12Sn3", "space_group": "P4/mmm", "property": "Bader charges", "method": {"name": "r²SCAN, with Bader's analysis of the density", "program": "our DFT code", "known_error": "In our tests on over 100 crystals, our DFT code's and VASP's mean charges of an element differed by 0.01 e in the median, and by about 0.3 e at most, in perchlorates, where our DFT code's match a calculation with all the electrons."}, "notes": ["Sites are numbered by element in the order of the structure's list, and are given only where an element's atoms differ by 0.05 e or more.", "A Bader charge is not an oxidation state: in a salt it's usually smaller, and in an alloy it also counts how the atoms share the space.", "Our own script averages the atoms' charges, and gives any maximum of the density on a bond between two like atoms of a non-metal or metalloid to those atoms.", "Electrons between the atoms, as in an electride, count as an atom's unless the density has a maximum there.", "The values leave out spin–orbit coupling."], "values": {"mean_charges_e": {"Ti": 1.72, "Pt": -0.45, "Sn": 1.23}, "charges_of_unlike_sites_e": {"Pt1": -0.45, "Pt2": -0.43, "Pt3": -0.46, "Pt4": -0.49, "Pt5": -0.41}, "mean_basin_volumes_Å3": {"Ti": 8.8, "Pt": 17.2, "Sn": 13.6}}, "structure": {"cell": {"a": 3.994, "c": 16.047}, "sites": [["Ti", "1a", 0, 0, 0], ["Pt", "1c", 0.5, 0.5, 0], ["Pt", "1d", 0.5, 0.5, 0.5], ["Pt", "2h", 0.5, 0.5, 0.2461], ["Pt", "4i", 0, 0.5, 0.1173], ["Pt", "4i", 0, 0.5, 0.3733], ["Sn", "1b", 0, 0, 0.5], ["Sn", "2g", 0, 0, 0.2471]], "relaxed_in": "r²SCAN", "starting_structure": "a calculated one from the Alexandria database"}, "ground_state": {"method": "r²SCAN", "program": "our DFT code", "energy_above_hull_meV_per_atom": 0, "magnetic_order": "none"}, "run_times": {"this_property": ["Our DFT code, r²SCAN single point with Bader charges (16 atoms, 864 k-points): 36 s on 16 vCPUs (Intel Xeon)."]}}